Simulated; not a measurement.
{"formula": "TmAl3C3", "space_group": "P6_3/mmc", "property": "point defect", "of": {"defect": "C vacancy", "site": ["C", "4f", "1/3", "2/3", 0.0913]}, "method": {"name": "HSE06 supercell at one k-point, with the atoms held where r²SCAN left them after a search in PBEsol, and corrected for its size", "program": "VASP 6.6.1, with our DFT code for the band gap and the permittivities, and pydefect 0.10.1 for the correction", "known_error": "Seven anion vacancies' levels were 0.5 eV from measured ones on average."}, "notes": ["A shallow level's depth isn't the hybrid's own, since the model takes its mass and permittivity from the study in r²SCAN.", "The remaining notes are on the crystal's structure and ground state.", "Tm is calculated as trivalent, with its 4f electrons held in the core, so their moment and levels are left out. Its PAW file is pslibrary's, regenerated with an added f projector that was set by agreement with VASP.", "Tm's empty 4f level may really lie below the conduction band, and narrow the gap."], "caution": "Some of these results are doubtful; see the notes after them.", "values": {"host_band_gap_eV": 0.69, "stable_charges": [2, 1, 0], "further_charges_may_be_stable": true, "transition_levels": [{"charges": "+2/+1", "above_valence_band_eV": 0.69, "below_conduction_band_eV": 0.0, "kind": "shallow donor"}, {"charges": "+1/0", "above_valence_band_eV": 0.69, "below_conduction_band_eV": 0.0, "kind": "shallow donor"}]}, "structure": {"cell": {"a": 3.398, "c": 17.126}, "sites": [["Tm", "2a", 0, 0, 0], ["Al", "2c", "1/3", "2/3", 0.25], ["Al", "4f", "1/3", "2/3", 0.6329], ["C", "2d", "1/3", "2/3", 0.75], ["C", "4f", "1/3", "2/3", 0.0913]], "relaxed_in": "r²SCAN", "starting_structure": "a calculated one from the Materials Project"}, "ground_state": {"method": "r²SCAN", "program": "our DFT code", "energy_above_hull_meV_per_atom": 0, "magnetic_order_without_4f_moments": "none"}, "notes_on_the_results": {"notes": ["Charges from +4 to +2 were calculated, in a supercell of 126 atoms whose images lie 10.2 Å apart. There, at one mean-value k-point, away from Γ, VASP relaxed six defect structures with PBEsol, and then, with r²SCAN, the best at each charge that the defect held. A relaxation stops, often at its first step in the second functional, once it is predicted to gain under 4 meV more in the first or 8 meV in the second, and that gain is counted. One that runs out of steps may have up to 50 meV left. The size correction (after Kumagai and Oba) uses a static permittivity of 21 to over 200 by axis. Of two sites it is on the one that is lowest at a charge of +4, by 0.87 eV in PBEsol. Its other charges were started only there, and on another site its levels may differ.", "VASP then ran HSE06 on one of the defect's structures and on the perfect cell, with the atoms held. Those are the states that were stable in r²SCAN or might become so, and the hybrid hasn't tested any other charge. The valence-band top is the perfect cell's highest level, moved by r²SCAN's step from its k-point to the true top, and the gap of 0.7 eV is HSE06's by our DFT code. The 4f electrons of Tm are held in the core, so any band edge, level or trapping that they would bring is left out.", "As the Fermi level rises through the gap, the defect's charge goes from +2 to +1, then 0. (+2/+1) is shallow: no supercell had that charge, and a hydrogen-like model with a calculated band mass of 0.32 free-electron masses binds it by under 0.01 eV. (+1/0) is shallow: no supercell had that charge, and a hydrogen-like model with a calculated band mass of 0.32 free-electron masses binds it by under 0.01 eV. No negative state was found to be stable in the gap.", "Counting from the valence-band top, the study from r²SCAN's energies, in the same gap, has (+2/+1) shallow, under 0.01 eV from the conduction-band bottom by a hydrogen-like model; (+1/0) shallow, under 0.01 eV from the conduction-band bottom by a hydrogen-like model.", "At a charge of +2, its 3 nearest Al (at first 2.09 Å away) move about 0.2 Å outwards, and its 3 nearest Tm (at first 2.51 Å away) move about 0.1 Å outwards.", "No run was made at a charge of +1 and 0, so a deeper state there isn't ruled out. No run was made at a negative charge, since the search stops where PBEsol shows no level of the defect's own for more electrons, so such a state isn't ruled out.", "The remaining notes are on the crystal's structure and ground state.", "In r²SCAN, a gap as narrow as this crystal's is often half the real one, or less."]}, "run_times": {"this_property": ["Our DFT code, r²SCAN single point (14 atoms, 98 k-points): 6 s on 4 vCPUs (AMD EPYC).", "Our DFT code, HSE06 single point (14 atoms, 128 k-points): 30 s on 16 vCPUs (AMD EPYC).", "Our DFT code, r²SCAN single point with band energies (14 atoms, 162 k-points, bands at 4 k-points): 6 s on 4 vCPUs (AMD EPYC).", "Our DFT code, r²SCAN DFPT Γ-point phonons, permittivity and Born charges with their ground state (14 atoms, 162 k-points, 1,024-point k-mesh for the field's response in a reduced basis, 1,296-point k-mesh for the sum of the electric susceptibility): 2.5 min on 16 vCPUs (AMD EPYC).", "Our DFT code, r²SCAN DFPT Γ-point phonons with their ground state (14 atoms, 675 k-points): 2.9 min on 16 vCPUs (AMD EPYC).", "pydefect, finite-size charge corrections, 8 runs: 3 to 6 s each on 4 vCPUs, summing to 31 s.", "Its runs, timed or not, include those on the perfect crystal, and the semilocal search for the defect's structures."]}}